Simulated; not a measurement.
{"formula": "Rh7B3", "space_group": "P6_3mc", "property": "vacancy", "of": {"defect": "B vacancy", "charge": 0}, "method": {"name": "r²SCAN supercell, relaxed in a fixed cell", "program": "dft", "known_error": "In 25 pure metals the vacancy's energy was 0.3 eV from the measured one on average and up to 1.1 eV off; no alloy or metallic compound was checked, and of magnetic compounds only two oxides, whose O vacancies were 0.3 and 0.9 eV too high."}, "notes": ["It is in a supercell of 60 atoms that repeats every 8.9 Å.", "In the compound the chemical potential of B is at most its element's, and wherever it is lower, the vacancy costs less by as much."], "structure": {"cell": {"a": 7.451, "c": 4.821}, "sites": [["Rh", "2b", "1/3", "2/3", 0], ["Rh", "6c", 0.1228, 0.8772, 0.1496], ["Rh", "6c", 0.4561, 0.5439, 0.5076], ["B", "6c", 0.189, 0.811, 0.7567]], "relaxed_in": "r²SCAN", "starting_structure": "a calculated one from the Materials Project"}, "values": {"formation_energy_with_its_atom_put_in_its_element_eV": 1.58, "the_same_with_no_atom_moved_eV": 1.71, "element_as": "α-rhombohedral B (space group R-3m)", "change_of_net_moment_muB": 0.0}, "ground_state": {"method": "r²SCAN", "program": "dft", "energy_above_hull_meV_per_atom": 19, "magnetic_order": "none"}, "notes_on_the_results": {"notes": ["Relaxing moves the nearest atoms: 6 Rh by 0.02 Å inwards on average.", "A learned potential (PET-OMat) gave DFT its first guess, and found no other low minimum by pushing the atoms around this vacancy."]}, "run_times": {"this_property": ["The learned potential PET-OMat, relaxations of a supercell with a vacancy (59 atoms, 1 defect position): 26 s on 16 vCPUs (AMD EPYC).", "r²SCAN relaxation in a fixed cell, 2 runs (3×3×3 k-mesh, 4 steps): 84 s (59 atoms) and 2.0 min (60 atoms) on 16 vCPUs (Intel Xeon).", "r²SCAN single point, 5 runs: from 42 s (59 atoms, 3×3×3 k-mesh) to 6.3 min (59 atoms, 256 k-points) on 16 vCPUs (Intel Xeon), summing to 16 min.", "r²SCAN single point (20 atoms, 81 k-points): 16 s on 4 vCPUs (Intel Xeon).", "Together these used 5.3 vCPU-hours.", "Its runs, timed or not, include those on the perfect crystal, but not any shared ones behind its element's energy."]}}